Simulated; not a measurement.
{"formula": "CaHfTeO6", "space_group": "P-31c", "property": "spin–orbit splittings at the band edges", "method": {"name": "r²SCAN with spin–orbit coupling", "program": "dft", "known_error": "In our tests on 11 semiconductors with no atom heavier than tellurium, r²SCAN's split-off energies were typically 5% under the measured ones (in Carrier and Wei, arXiv:cond-mat/0403409), while its gaps are usually too narrow, and its spin splittings have had only one test against measurement (Sakano et al., arXiv:1205.3005)."}, "notes": ["The bands, and so the gap, were made self-consistent with spin–orbit coupling, with no atom moved.", "The crystal has an inversion, which with time reversal keeps every level twofold, so no band's spins are split.", "The remaining notes are on the crystal's structure and ground state.", "The gap in r²SCAN is typically 20 to 30% too narrow, by our tests."], "values": {"r²SCAN_gap_without_the_coupling_eV": 3.84, "r²SCAN_gap_with_the_coupling_eV": 3.84, "valence_top_at": "M", "conduction_bottom_at": "Γ", "valence_spin_splitting_meV": 0, "valence_spin_splitting_coefficient_α_eV_Å": 0, "conduction_spin_splitting_meV": 0, "conduction_spin_splitting_coefficient_α_eV_Å": 0}, "structure": {"cell": {"a": 5.349, "c": 9.855}, "sites": [["Ca", "2b", 0, 0, 0], ["Hf", "2c", "1/3", "2/3", 0.25], ["Te", "2d", "2/3", "1/3", 0.25], ["O", "12i", 0.0223, 0.3794, 0.641]], "relaxed_in": "r²SCAN", "starting_structure": "a calculated one from the Alexandria database"}, "ground_state": {"method": "r²SCAN", "program": "dft", "energy_above_hull_meV_per_atom": 27, "magnetic_order": "none"}, "notes_on_the_results": {"notes": ["Without the coupling, neither edge is a threefold level that lies clear of the other bands, so no split-off energy is given."]}, "run_times": {"this_property": ["r²SCAN+SOC single point with band energies (18 atoms, 48 k-points, with a search for the band edges over many further k-points): 30 s on 16 vCPUs (AMD EPYC)."]}}